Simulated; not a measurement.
{"material": "amorphous Ca₀.₆Si₀.₄O₁.₄ on monolayer WSe₂", "family": "amorphous insulators on monolayer channels", "design": {"channel": "WSe2", "host": "Ca", "guest": "Si", "share": 0.4, "nitrogen": 0}, "what": "one cell of amorphous Ca₀.₆Si₀.₄O₁.₄", "formula": "Ca28O66Si19", "method": "Quenched from the melt with the learned potential PET-MAD, which also gave the vibrations, and relaxed with its cell in r²SCAN (our DFT code). The gap with vibrations is from one snapshot, so its difference from the gap at rest is noisy. A gap is at Γ. It passes over one filled level for every 20 anions, and up to as many empty ones that are spread over fewer than ten atoms. The optical permittivity is from r²SCAN in VASP.", "check_against_measurements": {"summary": "This method failed its check, against 20 barriers for holes by photoemission on MoS₂ and WS₂ of one or more layers. A change of insulator was 1.31 eV off (root mean square), where 0.5 was allowed and predicting no change gives 1.28. The values were 1.0 eV off, and the worst, one each of TiO₂ and ZnO, 2.5 eV. Three changes of channel on silica were 0.95 eV off, against 0.57. Six conduction edges by internal photoemission were from 0.4 eV too low to 1.4 eV too high. These figures are from before hydrogen was tethered to the anions in the melt. The channel's gap, which the barrier for electrons subtracts, is unchecked, as are the density, the permittivity and the bonds.", "properties": {}}, "caveats": ["By our own rule, a cell is partly crystallised if its cations' strongest Bragg peak is over half a perfect crystal's. Glassy ones have 0.15 to 0.4 of it, and some lie between.", "The hybrid's gaps of these glasses can miss those of real films by about 2 eV either way. Silica's is 9.9 eV against a measured 8.9 (Afanas'ev and Stesmans, 2000)."], "quench_ps": 14.1, "partly_crystallised": false, "density_g_cm3": 2.686, "optical_permittivity_zz": 2.656, "gap_ev": {"r2scan": 3.579, "hse06": 4.55, "dielectric_dependent_pbe0": 6.37, "dielectric_dependent_pbe0_with_vibrations": 5.907}, "cations": {"Ca": {"anions_around": 5.786, "median_bond_angstrom": 2.359}, "Si": {"anions_around": 4.0, "median_bond_angstrom": 1.631}}, "largest_force_left_ev_angstrom": 0.054, "structure_from_learned_potential": {"lattice_angstrom": [[11.931, 0.0, 0.0], [0.0, 11.931, 0.0], [0.0, 0.0, 11.931]], "sites_fractional": [["Ca", 0.6637, 0.1792, 0.7716], ["O", 0.1045, 0.0237, 0.0345], ["O", 0.7341, 0.7889, 0.8045], ["O", 0.3412, 0.2673, 0.8553], ["O", 0.3715, 0.2144, 0.1143], ["Ca", 0.2288, 0.2624, 0.228], ["Ca", 0.7751, 0.3084, 0.0388], ["O", 0.8521, 0.5093, 0.314], ["O", 0.764, 0.198, 0.4749], ["O", 0.734, 0.7787, 0.5863], ["O", 0.4982, 0.7231, 0.1531], ["Ca", 0.1529, 0.1267, 0.4701], ["Si", 0.9035, 0.2695, 0.7991], ["O", 0.7131, 0.9695, 0.3858], ["O", 0.1416, 0.3331, 0.0318], ["O", 0.9529, 0.1737, 0.88], ["Si", 0.9408, 0.7859, 0.2813], ["Si", 0.0849, 0.7964, 0.8914], ["O", 0.2629, 0.0438, 0.5999], ["Ca", 0.8794, 0.9418, 0.4832], ["O", 0.6119, 0.316, 0.6609], ["O", 0.336, 0.7176, 0.8297], ["Ca", 0.1293, 0.9894, 0.2357], ["Ca", 0.7531, 0.1452, 0.2862], ["Si", 0.8993, 0.5848, 0.4195], ["Si", 0.266, 0.3637, 0.5159], ["O", 0.5749, 0.4486, 0.4538], ["O", 0.7071, 0.7394, 0.0162], ["O", 0.2854, 0.6665, 0.1967], ["O", 0.2667, 0.5056, 0.8765], ["O", 0.8498, 0.2089, 0.6822], ["Ca", 0.5799, 0.2598, 0.4781], ["Si", 0.6909, 0.0578, 0.0357], ["O", 0.7339, 0.3307, 0.2386], ["O", 0.2024, 0.335, 0.6346], ["O", 0.9307, 0.3354, 0.5217], ["Ca", 0.5045, 0.7288, 0.7354], ["Ca", 0.8807, 0.6687, 0.0612], ["Si", 0.5847, 0.0115, 0.4028], ["Si", 0.7532, 0.4623, 0.2293], ["O", 0.0395, 0.7131, 0.2214], ["O", 0.4475, 0.8825, 0.6449], ["O", 0.4328, 0.5218, 0.1078], ["Ca", 0.4279, 0.1315, 0.9463], ["Ca", 0.3956, 0.8097, 0.0084], ["O", 0.5422, 0.0487, 0.5314], ["O", 0.8289, 0.7846, 0.2068], ["Ca", 0.6464, 0.8381, 0.2301], ["Ca", 0.0017, 0.1711, 0.0754], ["Ca", 0.0553, 0.4527, 0.6095], ["Si", 0.7541, 0.8633, 0.6927], ["O", 0.0213, 0.5372, 0.4439], ["Ca", 0.9385, 0.9794, 0.8545], ["O", 0.8002, 0.1176, 0.0948], ["O", 0.656, 0.959, 0.6916], ["Si", 0.8803, 0.2102, 0.5431], ["Ca", 0.4944, 0.4541, 0.6277], ["Ca", 0.3396, 0.9144, 0.4656], ["O", 0.1854, 0.8246, 0.9881], ["Ca", 0.0011, 0.3452, 0.3327], ["O", 0.0678, 0.1712, 0.2551], ["O", 0.4453, 0.5902, 0.3276], ["O", 0.4911, 0.085, 0.7444], ["O", 0.6273, 0.6609, 0.442], ["O", 0.7368, 0.9572, 0.9454], ["O", 0.7664, 0.4992, 0.0984], ["O", 0.1236, 0.4493, 0.2154], ["O", 0.6076, 0.9964, 0.1233], ["O", 0.2681, 0.0417, 0.3449], ["O", 0.25, 0.7242, 0.4888], ["O", 0.9444, 0.3424, 0.1314], ["O", 0.8699, 0.9252, 0.6807], ["O", 0.9886, 0.3678, 0.7628], ["O", 0.2034, 0.6033, 0.6799], ["O", 0.5002, 0.9189, 0.3527], ["Ca", 0.3483, 0.1942, 0.6809], ["O", 0.5689, 0.1299, 0.3365], ["Si", 0.2197, 0.9617, 0.0083], ["Si", 0.5268, 0.9904, 0.6561], ["Si", 0.0541, 0.4177, 0.0988], ["O", 0.8148, 0.5719, 0.5299], ["O", 0.3919, 0.3173, 0.5322], ["Si", 0.241, 0.621, 0.8138], ["Si", 0.4122, 0.6241, 0.1968], ["O", 0.3017, 0.9488, 0.1157], ["O", 0.1948, 0.3112, 0.4141], ["O", 0.6298, 0.1554, 0.9616], ["O", 0.9829, 0.9062, 0.327], ["O", 0.5444, 0.8335, 0.9002], ["O", 0.0169, 0.5297, 0.0346], ["O", 0.1209, 0.667, 0.866], ["Ca", 0.1693, 0.6091, 0.3406], ["Ca", 0.4209, 0.0599, 0.2217], ["O", 0.9023, 0.7191, 0.4001], ["O", 0.965, 0.1099, 0.5115], ["Si", 0.5676, 0.5547, 0.3755], ["O", 0.7879, 0.3261, 0.8465], ["Ca", 0.27, 0.9183, 0.7341], ["O", 0.2995, 0.9936, 0.904], ["Ca", 0.1475, 0.6512, 0.077], ["Ca", 0.6065, 0.5912, 0.0667], ["Si", 0.2861, 0.6226, 0.5681], ["Ca", 0.168, 0.3409, 0.8369], ["O", 0.6442, 0.5857, 0.6608], ["O", 0.095, 0.8858, 0.7934], ["O", 0.2598, 0.5029, 0.4974], ["O", 0.6422, 0.5401, 0.2603], ["Ca", 0.3439, 0.3764, 0.013], ["Si", 0.7011, 0.6492, 0.5567], ["O", 0.4113, 0.6205, 0.6142], ["Si", 0.6773, 0.8319, 0.924], ["Ca", 0.7628, 0.4155, 0.6635], ["O", 0.9659, 0.8011, 0.9513]]}, "structure_after_r2scan": {"lattice_angstrom": [[12.131, -0.197, -0.127], [-0.197, 11.693, -0.05], [-0.127, -0.05, 11.825]], "sites_fractional": [["Ca", 0.6675, 0.1798, 0.7724], ["O", 0.137, 0.0467, 0.0343], ["O", 0.761, 0.7902, 0.8191], ["O", 0.3488, 0.2799, 0.8565], ["O", 0.3789, 0.2225, 0.1173], ["Ca", 0.2357, 0.2344, 0.2345], ["Ca", 0.7803, 0.3157, 0.0422], ["O", 0.8492, 0.5275, 0.3076], ["O", 0.7568, 0.2005, 0.4739], ["O", 0.7595, 0.7741, 0.5918], ["O", 0.5058, 0.7344, 0.155], ["Ca", 0.126, 0.0939, 0.445], ["Si", 0.9066, 0.2733, 0.8], ["O", 0.7085, 0.9651, 0.3849], ["O", 0.1388, 0.3355, 0.0329], ["O", 0.9567, 0.1728, 0.8758], ["Si", 0.9595, 0.7986, 0.305], ["Si", 0.0812, 0.8042, 0.8898], ["O", 0.2436, 0.0259, 0.5731], ["Ca", 0.8663, 0.9407, 0.4921], ["O", 0.6199, 0.3179, 0.6644], ["O", 0.3304, 0.7205, 0.8255], ["Ca", 0.1206, 0.975, 0.2138], ["Ca", 0.7434, 0.1468, 0.2841], ["Si", 0.9033, 0.5857, 0.423], ["Si", 0.2611, 0.3425, 0.5238], ["O", 0.5612, 0.4475, 0.4552], ["O", 0.7255, 0.7515, 0.0401], ["O", 0.293, 0.6815, 0.1898], ["O", 0.2547, 0.509, 0.8851], ["O", 0.8464, 0.2176, 0.6814], ["Ca", 0.575, 0.2564, 0.4839], ["Si", 0.6934, 0.0637, 0.0371], ["O", 0.7335, 0.3349, 0.2385], ["O", 0.1965, 0.3202, 0.6418], ["O", 0.9285, 0.3392, 0.5175], ["Ca", 0.4934, 0.73, 0.7279], ["Ca", 0.8882, 0.6723, 0.0871], ["Si", 0.5829, 0.0045, 0.4049], ["Si", 0.7468, 0.4701, 0.2303], ["O", 0.056, 0.7345, 0.2361], ["O", 0.4165, 0.8827, 0.6364], ["O", 0.4339, 0.5339, 0.103], ["Ca", 0.4343, 0.1441, 0.9469], ["Ca", 0.4006, 0.8001, 0.9998], ["O", 0.5562, 0.0365, 0.539], ["O", 0.8506, 0.8058, 0.2268], ["Ca", 0.662, 0.8384, 0.2305], ["Ca", 0.0057, 0.1742, 0.0714], ["Ca", 0.0605, 0.4481, 0.6083], ["Si", 0.7434, 0.8586, 0.7007], ["O", 0.0224, 0.5353, 0.4412], ["Ca", 0.9212, 0.9801, 0.8544], ["O", 0.8077, 0.1216, 0.0908], ["O", 0.6152, 0.8941, 0.6994], ["Si", 0.8729, 0.2142, 0.5419], ["Ca", 0.4931, 0.4422, 0.6375], ["Ca", 0.33, 0.9053, 0.4463], ["O", 0.1968, 0.8482, 0.9641], ["Ca", 0.0091, 0.3337, 0.3345], ["O", 0.0632, 0.1564, 0.2534], ["O", 0.4443, 0.5963, 0.3271], ["O", 0.4972, 0.0786, 0.7446], ["O", 0.6294, 0.6635, 0.4463], ["O", 0.7244, 0.9608, 0.9426], ["O", 0.76, 0.5076, 0.0985], ["O", 0.1337, 0.4423, 0.2263], ["O", 0.6202, 0.0049, 0.1341], ["O", 0.2679, 0.033, 0.3082], ["O", 0.2515, 0.7128, 0.4902], ["O", 0.9501, 0.3443, 0.1367], ["O", 0.8259, 0.9648, 0.6881], ["O", 0.9919, 0.3748, 0.766], ["O", 0.1986, 0.5981, 0.6797], ["O", 0.4956, 0.9119, 0.3524], ["Ca", 0.3258, 0.1677, 0.6946], ["O", 0.5652, 0.1262, 0.342], ["Si", 0.2361, 0.9892, 0.9696], ["Si", 0.5144, 0.9767, 0.6561], ["Si", 0.0616, 0.4206, 0.1075], ["O", 0.8147, 0.567, 0.5281], ["O", 0.3855, 0.3009, 0.5452], ["Si", 0.2336, 0.6217, 0.8156], ["Si", 0.4168, 0.6354, 0.1956], ["O", 0.3536, 0.9792, 0.0396], ["O", 0.1914, 0.2851, 0.4195], ["O", 0.632, 0.1625, 0.9655], ["O", 0.007, 0.9179, 0.3604], ["O", 0.5602, 0.7837, 0.9075], ["O", 0.0257, 0.54, 0.0538], ["O", 0.1177, 0.674, 0.8634], ["Ca", 0.1752, 0.6023, 0.3386], ["Ca", 0.4319, 0.0569, 0.2088], ["O", 0.9168, 0.7242, 0.4167], ["O", 0.9526, 0.1117, 0.5118], ["Si", 0.563, 0.5561, 0.3774], ["O", 0.7961, 0.3281, 0.8519], ["Ca", 0.2363, 0.8995, 0.7041], ["O", 0.2665, 0.0344, 0.8453], ["Ca", 0.1469, 0.6762, 0.0765], ["Ca", 0.6041, 0.6024, 0.0565], ["Si", 0.2834, 0.6084, 0.5699], ["Ca", 0.1691, 0.3345, 0.839], ["O", 0.6476, 0.5874, 0.6635], ["O", 0.0633, 0.8829, 0.7827], ["O", 0.2524, 0.4857, 0.5002], ["O", 0.6366, 0.5418, 0.2627], ["Ca", 0.3373, 0.3841, 0.0214], ["Si", 0.7072, 0.6466, 0.5586], ["O", 0.4061, 0.6046, 0.6187], ["Si", 0.6881, 0.8223, 0.9321], ["Ca", 0.7691, 0.4206, 0.669], ["O", 0.9834, 0.8043, 0.9775]]}, "run_times": ["r²SCAN and HSE06 on the channel in our DFT code, 2 runs (3 to 12 atoms): 24 to 45 s each on 16 vCPUs (AMD EPYC, Intel Xeon).", "melt, quench and vibrations of the glass with PET-MAD, 6 runs (113 atoms): 1,828 to 2,548 s each on 4 vCPUs (AMD EPYC).", "r²SCAN relaxation of the glass in our DFT code, 6 runs (113 atoms): 233 to 663 s each on 16 vCPUs (AMD EPYC, Intel Xeon).", "levels of the glass in our DFT code, once with HSE06 and twice with dielectric-dependent PBE0, 6 runs (113 atoms): 206 to 513 s each on 16 vCPUs (AMD EPYC, Intel Xeon).", "melt and quench of the film with PET-MAD, 16 runs (144 atoms): 1,176 to 3,022 s each on 4 vCPUs (AMD EPYC, Intel Xeon).", "relaxation of the sheet on the film with PET-MAD and D3, 16 runs (180 atoms): 320 to 656 s each on 4 vCPUs (AMD EPYC, Intel Xeon).", "r²SCAN+rVV10 relaxation of the stack in our DFT code, 16 runs (180 atoms): 82 to 363 s each on 16 vCPUs (AMD EPYC, Intel Xeon)."]}